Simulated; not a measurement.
{"formula": "Cs2Pt(CN)4", "space_group": "Imma", "property": "electric field gradients and quadrupole couplings", "method": {"name": "r²SCAN", "program": "dft", "known_error": "In our tests on 74 crystals, 83 quadrupole couplings of various elements lay typically 10% from the measured ones, and within 25% four times in five, though small ones can be far off."}, "notes": ["The gradients are for atoms at rest. Vzz is the tensor's principal value of largest size. A coupling is the size of eQVzz/h, for the isotope's tabulated quadrupole moment Q (Stone, IAEA, INDC(NDS)-0833, 2021). A site's number counts its element's sites in the structure's order.", "Spin–orbit coupling is left out, which can move the gradients at and beside Pt. In our tests it moved some heavy elements' by next to nothing, and Bi's in Bi₂Se₃ by over half.", "The remaining notes are on the crystal's structure and ground state.", "The gap in r²SCAN is typically 20 to 30% too narrow, by our tests.", "With spin–orbit coupling a gap in r²SCAN is usually too narrow, so it needn't be nearer the real one than the gap without."], "values": {"sites": {"Cs1": {"Vzz_1e21_V_per_m2": -3.14, "asymmetry": 0.72, "isotope": "133Cs", "quadrupole_coupling_size_MHz": 0.261, "highest_NQR_line_MHz": 0.053}, "Cs2": {"Vzz_1e21_V_per_m2": -2.15, "asymmetry": 0.69, "isotope": "133Cs", "quadrupole_coupling_size_MHz": 0.178, "highest_NQR_line_MHz": 0.036}, "Pt": {"Vzz_1e21_V_per_m2": null}, "C1": {"Vzz_1e21_V_per_m2": -5.4, "asymmetry": 0.04}, "C2": {"Vzz_1e21_V_per_m2": -5.44, "asymmetry": 0.04}, "N1": {"Vzz_1e21_V_per_m2": -7.65, "asymmetry": 0.08, "Vzz_axis": "along b (towards a neighbouring C)", "isotope": "14N", "quadrupole_coupling_size_MHz": 3.78, "highest_NQR_line_MHz": 2.91}, "N2": {"Vzz_1e21_V_per_m2": -7.58, "asymmetry": 0.05, "Vzz_axis": "towards a neighbouring C", "isotope": "14N", "quadrupole_coupling_size_MHz": 3.74, "highest_NQR_line_MHz": 2.85}}}, "structure": {"cell": {"a": 7.956, "b": 11.516, "c": 11.478}, "sites": [["Cs", "4a", 0, 0, 0], ["Cs", "4e", 0, 0.25, 0.7161], ["Pt", "4c", 0.25, 0.25, 0.25], ["C", "8g", 0.25, 0.0779, 0.25], ["C", "8i", 0.2336, 0.25, 0.078], ["N", "8g", 0.25, 0.5232, 0.25], ["N", "8i", 0.2162, 0.25, 0.9773]], "relaxed_in": "r²SCAN", "starting_structure": "a guess, made by putting other elements into another crystal's structure, and relaxing or resizing it with learned potentials"}, "ground_state": {"method": "r²SCAN", "program": "dft", "energy_above_hull_meV_per_atom": 0, "magnetic_order": "none"}, "notes_on_the_results": {"notes": ["In 10²¹ V/m², Vzz comes out as +58.8 (asymmetry 0.01) at Pt. That isn't given as a value, since it's what is left of large parts that cancel, on which our codes have disagreed.", "By Löwdin's projections, N1's p orbital along the axis of Vzz holds 1.45 electrons, and the two across it 1.16 each on average; N2's p orbital along the axis of Vzz holds 1.45 electrons, and the two across it 1.16 each on average. These counts move charge from anions to cations, so they compare only between sites with like neighbours, and to about 0.03 electron. In our tests such counts followed large changes of a gradient, but not always those of about 10%."]}, "run_times": {"this_property": ["r²SCAN single point with electric field gradients (22 atoms, 96 k-points): 10 s on 16 vCPUs (AMD EPYC).", "r²SCAN single point (22 atoms, 96 k-points): 12 s on 16 vCPUs (AMD EPYC).", "Together these used 5.9 vCPU-minutes."]}}